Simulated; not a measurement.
{"formula": "IrPS", "space_group": "P2_13", "property": "band gap", "method": {"name": "HSE06, without phonons or spin–orbit coupling, but for the values that name the coupling", "program": "dft", "known_error": "In our tests on nine compounds of Pd, Pt or Ir without moments, none an oxide, fluoride or chloride, HSE06 missed the measured gap by 0.3 eV on average, either way."}, "notes": ["If this gap lies between the filled and the empty d levels of Ir, excitations within that shell can absorb light far below it.", "HSE06's band edges were sought on its k-mesh, at points where the ground state's bands lie at or near their edges, and where its own levels pointed to a narrower gap. So a place that symmetry doesn't fix is usually taken from those bands, and is only rough.", "The change that spin–orbit coupling makes to the gap is from HSE06 made self-consistent with it.", "Coordinates of k are in the reciprocal axes of the conventional cell."], "values": {"band_gap_eV": 2.71, "gap_type": "indirect", "valence_top_at": "near k = (0.43, 0.43, 0)", "conduction_bottom_at": "Γ", "least_direct_gap_eV": 3.18, "least_direct_gap_at": "near k = (0.42, 0.35, 0)", "band_gap_with_spin_orbit_eV": 2.65, "least_direct_gap_with_spin_orbit_eV": 3.1}, "structure": {"cell": {"a": 5.667}, "sites": [["Ir", "4a", 0.2562, 0.2562, 0.2562], ["P", "4a", 0.8616, 0.8616, 0.8616], ["S", "4a", 0.64, 0.64, 0.64]], "relaxed_in": "r²SCAN", "starting_structure": "a calculated one from the Materials Project"}, "ground_state": {"method": "r²SCAN", "program": "dft", "energy_above_hull_meV_per_atom": 14, "band_gap_eV": 2.1, "band_gap_with_spin_orbit_eV": 2.04, "magnetic_order": "none"}, "notes_on_the_results": {"notes": ["The remaining notes are on the crystal's structure and ground state.", "The crystal lies 14 meV per atom above another structure of this formula, one built by analogy with a form of IrSbS, in space group Pca2_1."]}, "run_times": {"this_property": ["HSE06 single point with band energies, 2 runs (12 atoms): 20 s (3×3×3 k-mesh, bands at 2 k-points) and 35 s (54 k-points, bands at 7 k-points) on 16 vCPUs (AMD EPYC).", "HSE06+SOC single point with band energies (12 atoms, 3×3×3 k-mesh, bands at 2 k-points): 97 s on 16 vCPUs (AMD EPYC).", "Together these used 41 vCPU-minutes."]}}